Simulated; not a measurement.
{"series": "The ions of NiF₂₋ₙClₙ, in the gas", "what_changes": "the number of F ligands that Cl replaces, n", "about": "These values are gathered from the members' own records, and the series may have further members that aren't given here. A pair of members is compared in the methods that have both. The methods disagree on it if two put it in opposite orders, each by more than any stated margin, and it's otherwise too close to tell if one is within that margin. Signs are counted likewise. A percentage is null where the mean size is within the margin. Agreement between methods doesn't show that they're right.", "quantities": [{"quantity": "the vertical ionisation energy, in eV", "methods_and_checks": ["Single points in PySCF, in a triple-zeta basis with diffuse functions (quadruple zeta for CCSD(T)), on ωB97X-D3(BJ) structures, with a shared spin–orbit shift and, unless the value is vertical, zero-point energy. A member may never have been made. The check that follows covers only the members that are marked as within it. On 24 measured vertical ionisation energies of transition metals' compounds (d⁰ and d¹⁰ halides and oxides, metallocenes and two carbonyls), ωB97M-V is off by a mean of 0.22 eV (2.3%), which passes the limit of 5% that was set beforehand, as do its trends."], "members": [{"member": "NiF2", "ωB97M-V": 12.5, "PBE0-D3(BJ)": 12.18, "r²SCAN-D4": 11.78, "B2GP-PLYP-D3(BJ)": 12.56, "CCSD(T)": 12.51}, {"member": "NiFCl", "ωB97M-V": 11.77, "PBE0-D3(BJ)": 11.51, "r²SCAN-D4": 11.22, "B2GP-PLYP-D3(BJ)": 11.88, "CCSD(T)": 11.83}, {"member": "NiCl2", "ωB97M-V": 11.49, "PBE0-D3(BJ)": 11.06, "r²SCAN-D4": 10.76, "B2GP-PLYP-D3(BJ)": 11.4, "CCSD(T)": 11.46}], "agreement": {"margin": 0.05, "all methods": {"on_each_member's_sign": {"agree": 3, "disagree": 0}, "on_each_pair's_order": {"agree": 3, "disagree": 0}}, "PBE0-D3(BJ) against ωB97M-V": {"on_each_member's_sign": {"agree": 3, "disagree": 0}, "on_each_pair's_order": {"agree": 3, "disagree": 0}, "mean_difference": -0.337, "mean_absolute_difference_as_percent_of_the_mean_size": 2.8, "mean_absolute_difference_in_changes_between_members_as_percent_of_their_mean_size": 16.8}, "r²SCAN-D4 against ωB97M-V": {"on_each_member's_sign": {"agree": 3, "disagree": 0}, "on_each_pair's_order": {"agree": 3, "disagree": 0}, "mean_difference": -0.667, "mean_absolute_difference_as_percent_of_the_mean_size": 5.6, "mean_absolute_difference_in_changes_between_members_as_percent_of_their_mean_size": 17.8}, "B2GP-PLYP-D3(BJ) against ωB97M-V": {"on_each_member's_sign": {"agree": 3, "disagree": 0}, "on_each_pair's_order": {"agree": 3, "disagree": 0}, "mean_difference": 0.0267, "mean_absolute_difference_as_percent_of_the_mean_size": 0.7, "mean_absolute_difference_in_changes_between_members_as_percent_of_their_mean_size": 19.8}, "CCSD(T) against ωB97M-V": {"on_each_member's_sign": {"agree": 3, "disagree": 0}, "on_each_pair's_order": {"agree": 3, "disagree": 0}, "mean_difference": 0.0133, "mean_absolute_difference_as_percent_of_the_mean_size": 0.3, "mean_absolute_difference_in_changes_between_members_as_percent_of_their_mean_size": 8.9}}}, {"quantity": "the adiabatic ionisation energy, in eV", "methods_and_checks": ["Single points in PySCF, in a triple-zeta basis with diffuse functions (quadruple zeta for CCSD(T)), on ωB97X-D3(BJ) structures, with a shared spin–orbit shift and, unless the value is vertical, zero-point energy. A member may never have been made. Each ion has the lowest form that any start reached. Other isomers weren't searched for, and may lie lower. The check that follows covers only the members that are marked as within it. On 23 measured adiabatic ionisation energies of transition metals' compounds (small oxides, carbonyls, Cp compounds and three monofluorides), ωB97M-V is off by a mean of 0.22 eV (2.9%), which passes the limit of 5% that was set beforehand, as do its trends."], "members": [{"member": "NiF2", "ωB97M-V": 12.28, "PBE0-D3(BJ)": 11.97, "r²SCAN-D4": 11.67, "B2GP-PLYP-D3(BJ)": 12.34, "CCSD(T)": 12.28}, {"member": "NiFCl", "note": "The doublet of NiFCl⁺ lies too close to its quartet to be sure of its spin.", "ωB97M-V": 11.69, "PBE0-D3(BJ)": 11.47, "r²SCAN-D4": 11.24, "B2GP-PLYP-D3(BJ)": 11.75, "CCSD(T)": 11.74}, {"member": "NiCl2", "note": "The methods disagree on the spin of NiCl2⁺: in CCSD(T) the quartet, at the neutral's structure, is 0.12 eV below the relaxed doublet that is given, in electronic energy. The methods disagree on the spin of NiCl2⁺: the quartet is lower in PBE0-D3(BJ) and r²SCAN-D4, by up to 0.57 eV. The relaxed NiCl2⁺ is taken as the doublet in every method. In PBE0-D3(BJ), r²SCAN-D4 and CCSD(T) the adiabatic ionisation energy is above the vertical one, by up to 0.59 eV in electronic energy, which a method's own lowest structures and states couldn't give. These are single points on ωB97X-D3(BJ)'s, so at least one of the two values is poor there. Its own record has more doubts.", "ωB97M-V": 11.39, "PBE0-D3(BJ)": 11.26, "r²SCAN-D4": 11.34, "B2GP-PLYP-D3(BJ)": 11.43, "CCSD(T)": 11.57}], "agreement": {"margin": 0.05, "all methods": {"on_each_member's_sign": {"agree": 3, "disagree": 0}, "on_each_pair's_order": {"agree": 2, "disagree": 1}}, "PBE0-D3(BJ) against ωB97M-V": {"on_each_member's_sign": {"agree": 3, "disagree": 0}, "on_each_pair's_order": {"agree": 3, "disagree": 0}, "mean_difference": -0.22, "mean_absolute_difference_as_percent_of_the_mean_size": 1.9, "mean_absolute_difference_in_changes_between_members_as_percent_of_their_mean_size": 20.2}, "r²SCAN-D4 against ωB97M-V": {"on_each_member's_sign": {"agree": 3, "disagree": 0}, "on_each_pair's_order": {"agree": 2, "disagree": 1}, "mean_difference": -0.37, "mean_absolute_difference_as_percent_of_the_mean_size": 3.1, "mean_absolute_difference_in_changes_between_members_as_percent_of_their_mean_size": 62.9}, "B2GP-PLYP-D3(BJ) against ωB97M-V": {"on_each_member's_sign": {"agree": 3, "disagree": 0}, "on_each_pair's_order": {"agree": 3, "disagree": 0}, "mean_difference": 0.0533, "mean_absolute_difference_as_percent_of_the_mean_size": 0.5, "mean_absolute_difference_in_changes_between_members_as_percent_of_their_mean_size": 2.2}, "CCSD(T) against ωB97M-V": {"on_each_member's_sign": {"agree": 3, "disagree": 0}, "on_each_pair's_order": {"agree": 3, "disagree": 0}, "mean_difference": 0.0767, "mean_absolute_difference_as_percent_of_the_mean_size": 0.7, "mean_absolute_difference_in_changes_between_members_as_percent_of_their_mean_size": 20.2}}}, {"quantity": "the adiabatic electron affinity, in eV", "methods_and_checks": ["Single points in PySCF, in a triple-zeta basis with diffuse functions (quadruple zeta for CCSD(T)), on ωB97X-D3(BJ) structures, with a shared spin–orbit shift and, unless the value is vertical, zero-point energy. A member may never have been made. Each ion has the lowest form that any start reached. Other isomers weren't searched for, and may lie lower. The check that follows covers only the members that are marked as within it. On 36 measured adiabatic electron affinities of transition metals' compounds (mostly oxides and carbonyls, with only two halides), ωB97M-V is off by a mean of 0.20 eV (9.8%), which passes the limit of 12% that was set beforehand, as do its trends."], "members": [{"member": "NiF2", "note": "In the reference determinant of B2GP-PLYP-D3(BJ), NiF2⁻ is a mixture of spins (⟨S²⟩ is 1.19, against 0.75 for a pure doublet), which makes B2GP-PLYP-D3(BJ) less sure.", "ωB97M-V": 2.22, "PBE0-D3(BJ)": 2.14, "r²SCAN-D4": 2.08, "B2GP-PLYP-D3(BJ)": 2.16, "CCSD(T)": 2.22}, {"member": "NiFCl", "ωB97M-V": 2.59, "PBE0-D3(BJ)": 2.49, "r²SCAN-D4": 2.36, "B2GP-PLYP-D3(BJ)": 3.05, "CCSD(T)": 2.68}, {"member": "NiCl2", "ωB97M-V": 2.96, "PBE0-D3(BJ)": 2.83, "r²SCAN-D4": 2.64, "B2GP-PLYP-D3(BJ)": 3.43, "CCSD(T)": 3.05}], "agreement": {"margin": 0.05, "all methods": {"on_each_member's_sign": {"agree": 3, "disagree": 0}, "on_each_pair's_order": {"agree": 3, "disagree": 0}}, "PBE0-D3(BJ) against ωB97M-V": {"on_each_member's_sign": {"agree": 3, "disagree": 0}, "on_each_pair's_order": {"agree": 3, "disagree": 0}, "mean_difference": -0.103, "mean_absolute_difference_as_percent_of_the_mean_size": 4.0, "mean_absolute_difference_in_changes_between_members_as_percent_of_their_mean_size": 6.8}, "r²SCAN-D4 against ωB97M-V": {"on_each_member's_sign": {"agree": 3, "disagree": 0}, "on_each_pair's_order": {"agree": 3, "disagree": 0}, "mean_difference": -0.23, "mean_absolute_difference_as_percent_of_the_mean_size": 8.9, "mean_absolute_difference_in_changes_between_members_as_percent_of_their_mean_size": 24.3}, "B2GP-PLYP-D3(BJ) against ωB97M-V": {"on_each_member's_sign": {"agree": 3, "disagree": 0}, "on_each_pair's_order": {"agree": 3, "disagree": 0}, "mean_difference": 0.29, "mean_absolute_difference_as_percent_of_the_mean_size": 12.7, "mean_absolute_difference_in_changes_between_members_as_percent_of_their_mean_size": 71.6}, "CCSD(T) against ωB97M-V": {"on_each_member's_sign": {"agree": 3, "disagree": 0}, "on_each_pair's_order": {"agree": 3, "disagree": 0}, "mean_difference": 0.06, "mean_absolute_difference_as_percent_of_the_mean_size": 2.3, "mean_absolute_difference_in_changes_between_members_as_percent_of_their_mean_size": 12.2}}}, {"quantity": "the peak of the total cross section for ionisation by electrons, in Å²", "methods_and_checks": ["The binary-encounter-Bethe (BEB) model, on PySCF's Hartree–Fock orbitals with its threshold moved to DFT's ionisation energy, or on G₀W₀'s levels from ωB97X-D3(BJ). Both have core potentials beyond Ne. On 1 measured peak cross section of a transition metal's compound, BEB on Hartree–Fock's levels is off by 0.30 Å² (2.0%), but that is too few to judge."], "members": [{"member": "NiF2", "BEB on Hartree–Fock's levels": 4.67, "BEB on G₀W₀'s levels": 5.67}, {"member": "NiFCl", "BEB on Hartree–Fock's levels": 6.56, "BEB on G₀W₀'s levels": 7.26}, {"member": "NiCl2", "BEB on Hartree–Fock's levels": 8.8, "BEB on G₀W₀'s levels": 9.49}], "agreement": {"BEB on G₀W₀'s levels against BEB on Hartree–Fock's levels": {"on_each_member's_sign": {"agree": 3, "disagree": 0}, "on_each_pair's_order": {"agree": 3, "disagree": 0}, "mean_difference": 0.797, "mean_absolute_difference_as_percent_of_the_mean_size": 11.9, "mean_absolute_difference_in_changes_between_members_as_percent_of_their_mean_size": 7.5}}}, {"quantity": "the mean static electronic polarisability, in Å³", "methods_and_checks": ["ωB97M-V without its VV10 term, in PySCF, with all electrons in x2c-TZVPPall and diffuse functions. The polarisability is the electronic part alone, from the dipole in small static fields. The check that follows covers only the members that are marked as within it. On 16 measured polarisabilities (of hydrides, halides, three metallocenes and OsO4), ωB97M-V is off by a mean of 0.31 Å³ (3.6%), which passes the limit of 6% that was set beforehand, as do its trends."], "members": [{"member": "NiF2", "ωB97M-V": 3.47}, {"member": "NiFCl", "ωB97M-V": 5.74}, {"member": "NiCl2", "ωB97M-V": 8.27}]}]}